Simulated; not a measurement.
{"formula": "AgCu3Mn4O12", "space_group": "Im-3", "property": "magnetic moments under pressure", "method": {"name": "r²SCAN+U (U = 1.7 eV on Mn), from cells of slightly less and more volume with the shape and atoms relaxed, at 0 K", "program": "dft", "known_error": "In our tests of r²SCAN on three strongly magnetic metals, the net moment's fall with pressure was within 12% of the measured one in two of them, but three times too small in YFe₂, and in 29 crystals whose d ln m/d ln V was 1 or more, another meta-GGA found no magnetic order in half, and typically differed by a factor of two in the rest."}, "notes": ["The remaining notes are on the crystal's structure and ground state.", "r²SCAN binds monovalent Cu in oxides too weakly against divalent Cu and the metal, by about 0.1 eV for each Cu atom in our test against measurement. So it makes Cu₂O unstable against CuO and Cu, though the real one is stable.", "r²SCAN+U can choose the wrong magnetic order, or give one to a crystal that really has none."], "caution": "The crystal's structure or ground state is in some doubt; see the notes after the results.", "values": {"log_moment_slope_with_log_volume": 0.72, "hydrostatic_bulk_modulus_GPa": 205}, "structure": {"cell": {"a": 7.206}, "sites": [["Ag", "2a", 0, 0, 0], ["Cu", "6b", 0, 0.5, 0.5], ["Mn", "8c", 0.25, 0.25, 0.25], ["O", "24g", 0, 0.1823, 0.3116]], "relaxed_in": "r²SCAN+U (U = 1.7 eV on Mn)", "starting_structure": "a calculated one from the Alexandria database"}, "ground_state": {"method": "r²SCAN+U", "program": "dft", "energy_above_hull_meV_per_atom": 53, "magnetic_order": "ferrimagnetic", "kind_of_order_is_decided_in_this_method": false}, "notes_on_the_results": {"notes": ["With 2% less and more volume (steps of 0.02 in ln V), and the shape and atoms relaxed, in the same magnetic order, the pressure changes by +4.34 and −3.85 GPa, which is a bulk modulus of 205 GPa.", "The integral of the spin density's size, which is 0.72 μB per atom, changes by −1.31% when squeezed and by +1.58% when stretched, so d ln m/d ln V is 0.72. The net moment changes by +0.193 and −0.127 μB per formula unit.", "The remaining notes are on the crystal's structure and ground state.", "The magnetic order is undecided, since the lowest states are too close to rank with confidence.", "In its magnetic order, a distortion strains the crystal by up to 1.0% and shifts atoms by up to 0.03 Å, which is averaged out in the structure that is given.", "The crystal comes out as a metal with its U, which suits insulators: a U favours moments, and an order of charges or orbitals that would open a gap can be missed."]}, "run_times": {"this_property": ["r²SCAN+U relaxation in a fixed cell, 9 runs (20 atoms, 500 k-points, spin-polarised): from 1.8 min (4 steps) to 3.4 min (5 steps) on 16 vCPUs (Intel Xeon), summing to 22 min."]}}